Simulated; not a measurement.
{"step": "H in the O vacancy + H on a nearby anion → the vacancy + H₂, in a cell of charge +2", "site": "a vacancy of O", "place": "1.9 Å into the amorphous Al₂O₃ from interface 1, amorphous HfO₂ under amorphous Al₂O₃", "stack": "amorphous HfO₂ on amorphous Al₂O₃", "series": ["the reactions of one O vacancy (at O228, a vacancy of O) in a stack of amorphous HfO₂ on amorphous Al₂O₃, by the reagent", "the step H in the O vacancy + H on a nearby anion → the vacancy + H₂, in a cell of charge +2, at the O vacancy of amorphous Al₂O₃ in a stack of amorphous HfO₂ on amorphous Al₂O₃, by its depth at interface 1, amorphous HfO₂ under amorphous Al₂O₃", "H in the O vacancy + H on a nearby anion → the vacancy + H₂, in a cell of charge +2, at the vacancy that O228 leaves in a stack of amorphous HfO₂ on amorphous Al₂O₃, and in stacks made from the same glass, by the share of Zr among Hf and Zr"], "model": "The clean cell has 250 atoms and is 11.0 × 11.0 Å in the plane. It repeats 12 Å of amorphous HfO₂ and 11 Å of amorphous Al₂O₃, with no vacuum. The periodic stack has 12 Å of amorphous HfO₂ and 11 Å of amorphous Al₂O₃, with two abrupt interfaces and no hydrogen. Both glasses were melted and quenched together, with walls to keep their cations from mixing, on the learned potential NEP89, and then annealed on the learned potential PET-MAD, while a restraint kept the layers from polarising along the normal. This one was chosen from 8 that r²SCAN relaxed, by their energies, gaps, built-in fields and odd coordinations. r²SCAN aged it by keeping whichever of 210 local disturbances lowered it, and relaxed its atoms and its period at a fixed area. It is one model of many possible local structures.", "method": "Plane-wave PAW DFT in our DFT code, with waves that fade out about a cutoff of 510 eV and end at 561, the one k-point (¼, ¼, ¼) and 0.01 eV of Gaussian smearing. A model of springs sketched routes for this step, with its possible partners and the sides from which they meet. A learned potential followed those, and proposed 4 routes. The meta-GGA r²SCAN took a single point at each one's top, and relaxed the ends of the lowest 1, with all atoms free in a fixed lattice. It ran a climbing-image nudged elastic band of five inner images on 1 of them. The screened hybrid HSE06 then relaxed that route's ends and band again. The values in the double range-separated hybrid HISS are single points on HSE06's structures. A charge's periodic images are removed by this study's own solution of Komsa and Pasquarello's model for layered dielectrics. A band edge is the bulk's in the same functional, lined up by the potential in its layer. Every functional's start, top and end were solved with a search for lower electronic states. This is one step at one site of one model, and another mechanism can be lower. The energies have no vibrations, tunnelling or temperature.", "known_errors": "Against 10 measured activation energies of H₂'s reaction with dangling bonds and of the H's loss, with zero-point terms, HSE06 was 0.35 eV off on average (16% of their size). That missed our marks, but beat predicting no change between like cases. The others' mean misses were: HISS 0.36 eV (17%), r²SCAN 0.39 eV (18%). At the Si and Ge of a channel, its barriers counted from H₂ in the gas were on average 0.33 eV too low (21%), and its energies to free an H atom 0.48 eV too high (18%). Some of the measured barriers count from H₂ dissolved in the oxide, which could move that first error by 0.1 eV (6%) either way. Those are all in Si, SiGe, SiC or SiO₂, and no other material's, passivant's or step's energy was checked. In 162 cases drawn at random, a wider search from another seed found a top over 0.1 eV lower in r²SCAN for 11, by up to 1.05 eV (65% of its barrier). In 124 cases, VASP's r²SCAN barrier on the same structures differed by 0.01 eV on average (0.9%).", "conventions": "The reaction energy is the end's less the start's. Each is this route's own local minimum, with the reactants or the products side by side, and their lowest form can lie well under it. Atoms keep their numbers in the clean stack, but for added ones and the site's own H, which follow those, and z runs across the layers. Each near atom is given in one periodic image, so a bond may cross the cell's edge. An IAO charge is an atom's charge in our DFT code's intrinsic atomic orbitals. This thin cell's gap is wider than the bulk's, so it can hold a carrier on atoms that it would leave in a thick layer.", "bonds_in_HSE06": {"broken": ["O115–Al126", "O116–H252", "Al124–H251"], "formed": ["O116–Al123", "H251–H252"]}, "barrier_eV": {"HSE06": 0.54, "HISS": 0.59, "r²SCAN": 0.44}, "reverse_barrier_eV": {"HSE06": 0.12, "HISS": 0.18, "r²SCAN": 0.11}, "reaction_energy_eV": {"HSE06": 0.41, "HISS": 0.42, "r²SCAN": 0.34}, "agreement_of_the_functionals": {"spread_of_the_barrier": "0.15 eV, or 28% of HSE06's barrier", "all_give_the_reaction_energy_one_sign": true}, "paths": {"HSE06": {"distance_along_it_angstrom": [0.0, 0.38, 0.79, 1.11, 1.48, 1.99, 2.48], "uncorrected_energy_eV": [0.0, 0.01, 0.07, 0.3, 0.55, 0.48, 0.44], "lengths_angstrom": {"O115–Al126": [2.25, 2.26, 2.28, 2.3, 2.32, 2.41, 2.69], "O116–Al123": [2.6, 2.66, 2.78, 2.84, 2.68, 2.4, 2.13], "O116–H252": [0.97, 0.98, 1.01, 1.12, 1.55, 2.05, 2.24], "Al124–H251": [1.6, 1.6, 1.59, 1.64, 1.79, 1.94, 1.99], "Al131–H251": [3.09, 2.99, 2.9, 2.87, 2.86, 2.9, 2.94], "Al140–H251": [2.46, 2.63, 2.77, 2.79, 2.76, 2.76, 2.72], "H251–H252": [1.72, 1.49, 1.27, 1.06, 0.82, 0.76, 0.76]}}, "r²SCAN": {"distance_along_it_angstrom": [0.0, 0.44, 0.86, 1.26, 1.67, 2.1, 2.61], "uncorrected_energy_eV": [0.0, 0.01, 0.05, 0.24, 0.46, 0.41, 0.37], "lengths_angstrom": {"O115–Al126": [2.23, 2.27, 2.28, 2.32, 2.34, 2.42, 2.7], "O116–Al123": [2.57, 2.63, 2.73, 2.82, 2.65, 2.41, 2.13], "O116–H252": [0.97, 0.98, 1.01, 1.13, 1.59, 2.01, 2.24], "Al124–H251": [1.62, 1.6, 1.6, 1.64, 1.8, 1.92, 1.98], "Al131–H251": [3.17, 3.04, 2.94, 2.88, 2.88, 2.91, 2.94], "Al140–H251": [2.34, 2.54, 2.71, 2.77, 2.74, 2.74, 2.71], "H251–H252": [1.85, 1.56, 1.3, 1.06, 0.81, 0.76, 0.76]}}}, "hydrogen's_vibrations_in_r²SCAN": {"moving_atoms_with_all_others_held": ["H251", "H252"], "harmonic_modes_per_cm": {"start": [586, 764, 819, 1041, 1821, 3485], "top": [102, 501, 686, 1005, 1302, 3258], "end": [397, 434, 512, 756, 1007, 4139]}, "note": "The top's unstable mode needs atoms that are held here, so it isn't among these, and the top's zero-point term keeps a mode too many.", "zero_point_energy_to_add_eV": {"barrier": {"H": -0.103, "D": -0.073}, "reverse_barrier": {"H": -0.024, "D": -0.017}, "reaction_energy": {"H": -0.079, "D": -0.056}}}, "rates": {"about": "Estimates as (kT/h) exp(−barrier/kT), with any zero-point term above, and with no entropy or tunnelling. They are for atoms that already lie as at that end, so the supply of a reactant isn't in them. A barrier under 0.15 eV has none, nor has a path with no top between its ends, or an end that is held or that lies over a dip. The isotope ratio is from the harmonic partition functions of the modes above. An error of 0.1 eV is a factor of 18 at 125 °C, and of 6 at 400 °C.", "forward at 125 °C": {"log10_per_second": {"HSE06": 7.4, "HISS": 6.8, "r²SCAN": 8.7}, "spread_in_decades": 1.9, "rate_over_that_with_D_for_every_moving_H": 1.8}, "forward at 400 °C": {"log10_per_second": {"HSE06": 9.9, "HISS": 9.5, "r²SCAN": 10.6}, "spread_in_decades": 1.1, "rate_over_that_with_D_for_every_moving_H": 1.3}, "reverse at 125 °C": {"log10_per_second": {"HISS": 10.9}, "rate_over_that_with_D_for_every_moving_H": 1.2}, "reverse at 400 °C": {"log10_per_second": {"HISS": 12.0}, "rate_over_that_with_D_for_every_moving_H": 1.2}}, "electrons_in_HSE06": {"gap of amorphous HfO₂, eV": 5.55, "start": {"iao_charges": {"H251": -0.3, "H252": 0.41, "Al140": 1.37, "Al124": 1.14, "Al131": 1.23, "O116": -0.75}, "localised orbitals over the valence edge of amorphous HfO₂": [{"eV": -0.43, "spin": "both", "filling": 1.0, "largest_shares": {"H251": 0.22, "O55": 0.15, "O241": 0.1, "O248": 0.06}}, {"eV": -0.35, "spin": "both", "filling": 1.0, "largest_shares": {"H251": 0.18, "O241": 0.15, "O55": 0.14, "O220": 0.03}}]}, "top": {"iao_charges": {"H251": -0.12, "H252": 0.21, "Al140": 1.35, "Al124": 1.28, "Al131": 1.24, "O116": -0.9}, "localised orbitals over the valence edge of amorphous HfO₂": [{"eV": -0.76, "spin": "both", "filling": 1.0, "largest_shares": {"O116": 0.16, "O188": 0.05, "H251": 0.04, "O220": 0.04}}]}, "end": {"iao_charges": {"H251": 0.06, "H252": 0.08, "Al140": 1.34, "Al124": 1.3, "Al131": 1.24, "O116": -0.91}}}, "ends_in_HSE06": {"start": [{"atom": "H251", "bonds_angstrom": {"Al124": 1.603}}, {"atom": "H252", "bonds_angstrom": {"O116": 0.972}}, {"atom": "Al140", "bonds_angstrom": {"O78": 1.787, "O116": 1.793, "O63": 1.796, "O205": 1.811}, "bond_angles_degrees": [96.1, 96.9, 106.1, 109.4, 115.1, 133.2]}, {"atom": "Al124", "bonds_angstrom": {"H251": 1.603, "O220": 1.79, "O88": 1.883, "O176": 1.981, "O232": 2.054}}, {"atom": "Al131", "bonds_angstrom": {"O82": 1.719, "O88": 1.745, "O247": 1.787, "O118": 1.815}, "bond_angles_degrees": [92.6, 105.5, 109.6, 110.8, 116.3, 122.4]}, {"atom": "O116", "bonds_angstrom": {"H252": 0.972, "Al140": 1.793, "Al152": 1.948}, "bond_angles_degrees": [107.0, 110.5, 119.5]}], "end": [{"atom": "H251", "bonds_angstrom": {"H252": 0.76}}, {"atom": "H252", "bonds_angstrom": {"H251": 0.76}}, {"atom": "Al140", "bonds_angstrom": {"O116": 1.726, "O78": 1.797, "O205": 1.816, "O63": 1.84}, "bond_angles_degrees": [91.6, 96.5, 109.6, 110.8, 116.9, 130.9]}, {"atom": "Al124", "bonds_angstrom": {"O220": 1.77, "O88": 1.841, "O232": 1.891, "O176": 1.922}, "bond_angles_degrees": [85.9, 86.0, 94.9, 99.0, 156.8, 161.8]}, {"atom": "Al131", "bonds_angstrom": {"O82": 1.716, "O88": 1.751, "O247": 1.77, "O118": 1.808}, "bond_angles_degrees": [93.0, 107.0, 108.4, 111.3, 116.1, 121.0]}, {"atom": "O116", "bonds_angstrom": {"Al140": 1.726, "Al152": 1.821, "Al123": 2.132}, "bond_angles_degrees": [87.7, 119.1, 129.9]}]}, "near_atoms_in_HSE06_angstrom": {"start": {"H252": [-0.86, 0.47, -0.33], "H251": [0.54, -0.44, 0.1], "O116": [-1.46, 0.65, 0.4], "Al140": [-1.4, -0.67, 1.61], "Al124": [2.13, -0.48, -0.03], "O191": [0.67, 2.27, 0.7], "O247": [0.1, 1.47, -2.03], "Al152": [-1.14, 2.48, 0.97], "O78": [-0.84, -2.37, 1.53], "O176": [2.38, 0.16, 1.83], "O88": [2.16, -0.55, -1.92], "Al134": [1.39, 2.34, -1.03], "O63": [-0.36, -0.17, 2.99], "Al131": [0.9, 0.14, -2.91], "O244": [0.39, -2.92, -1.23], "O232": [2.92, 1.38, -0.39], "O220": [2.59, -2.17, 0.33], "Al168": [-0.43, -3.5, 0.24], "O82": [-0.36, -0.92, -3.4], "O221": [-2.9, 1.02, -1.94], "O119": [-1.78, 2.16, 2.59], "O100": [-2.46, 3.11, -0.09], "O205": [-3.11, -1.05, 2.04], "Al123": [-3.62, 1.79, -0.49], "O188": [-4.03, 1.05, 1.05], "Al165": [-0.55, -2.74, 3.31], "O238": [2.28, 2.9, -2.5], "Al160": [-1.14, -0.03, 4.63], "O118": [2.05, 0.44, -4.29], "Hf13": [3.6, -0.94, -3.42], "O95": [4.94, -1.25, 1.44], "O115": [-0.77, -4.42, 3.52], "Al126": [0.68, 5.28, 4.64]}, "top, those over 0.1 Å from the start": {"H252": [0.0, 0.0, 0.0], "H251": [0.55, -0.57, -0.19], "O116": [-1.36, 0.56, 0.47], "Al140": [-1.5, -0.67, 1.65], "Al124": [2.33, -0.42, -0.07], "Al152": [-1.12, 2.28, 0.95], "O205": [-3.2, -1.12, 2.06]}, "end, those over 0.1 Å from the start": {"H252": [0.39, -0.05, 0.01], "H251": [0.5, -0.78, -0.19], "O116": [-1.66, 0.73, 0.46], "Al140": [-1.56, -0.57, 1.59], "Al124": [2.44, -0.41, -0.08], "O191": [0.71, 2.17, 0.66], "O247": [0.18, 1.5, -2.09], "O78": [-0.86, -2.22, 1.42], "O176": [2.31, 0.16, 1.75], "O232": [3.05, 1.35, -0.44], "O119": [-1.76, 2.3, 2.64], "O205": [-3.23, -1.1, 2.05], "Al123": [-3.37, 1.66, -0.41], "O188": [-4.16, 1.04, 1.08], "Al165": [-0.62, -2.65, 3.21], "O115": [-0.91, -4.31, 3.28], "Al126": [0.8, 5.2, 4.73]}}, "run_times": ["r²SCAN relaxation in our DFT code (250 atoms): 68 s on 16 vCPUs (AMD EPYC).", "r²SCAN single point with a search for lower states in our DFT code, 4 runs (250 to 251 atoms): 233 to 346 s each on 16 vCPUs (AMD EPYC, Intel Xeon).", "sketches of the reaction's routes from a model of springs: 8 s on 2 vCPUs (AMD EPYC).", "searches for saddles and their ends with a learned potential, and not DFT (251 atoms): 60 s on one shared H100.", "r²SCAN single point in our DFT code, 4 runs (251 atoms): 47 to 162 s each on 16 vCPUs (AMD EPYC, Intel Xeon).", "r²SCAN relaxation of a reaction's end in our DFT code, 2 runs (251 atoms): 224 to 663 s each on 16 vCPUs (Intel Xeon).", "r²SCAN elastic band in our DFT code (251 atoms): 1,073 s on 16 vCPUs (AMD EPYC).", "HSE06 relaxation in our DFT code (250 atoms): 497 s on 16 vCPUs (AMD EPYC).", "HSE06 single point with a search for lower states in our DFT code (250 atoms): 50 s on one H200.", "HSE06 relaxation of a reaction's end in our DFT code (251 atoms): 988 s on 16 vCPUs (Intel Xeon 6975P-C).", "HSE06 relaxation of a reaction's end in our DFT code (251 atoms): 16 s on one H100.", "HSE06 elastic band in our DFT code (251 atoms): 108 s on one H100.", "HSE06 single point with a search for lower states in our DFT code, 3 runs (251 atoms): 48 to 57 s each on one H100.", "HISS single point with a search for lower states in our DFT code, 3 runs (251 atoms): 67 to 109 s each on one H100.", "HISS single point with a search for lower states in our DFT code (250 atoms): 88 s on one H200.", "r²SCAN displacements of hydrogen in our DFT code, 3 runs (251 atoms): 419 to 714 s each on 16 vCPUs (Intel Xeon)."]}